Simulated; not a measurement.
{"formula": "YPd4CuGa2", "space_group": "R-3m", "property": "plasma frequency and Fermi velocity", "method": {"name": "r²SCAN", "program": "The DFT code and BoltzTraP2 26.3.1", "known_error": "In our tests on 28 metals, its plasma frequencies missed the measured ones by 13% in the median and were mostly too high, most of all in the magnets Fe and FeSn, at 1.7 and 2.6 times the measured."}, "notes": ["BoltzTraP2 interpolated the bands from 3266 irreducible k-points. The sums over the Fermi surface are at 300 K, without spin–orbit coupling. The plasma frequency is Drude's, unscreened. All electrons are taken to have one mean free path λ, which isn't calculated. Correlations that make electrons heavier are left out."], "structure": {"cell": {"a": 4.302, "c": 24.279}, "sites": [["Y", "3a", 0, 0, 0], ["Pd", "6c", 0, 0, 0.1291], ["Pd", "6c", 0, 0, 0.3983], ["Cu", "3b", 0, 0, 0.5], ["Ga", "6c", 0, 0, 0.24]], "relaxed_in": "r²SCAN", "starting_structure": "a calculated one from the Alexandria database"}, "values": {"plasma_frequency_eV": 5.45, "rms_fermi_velocity_1e5_m_per_s": 6.21, "resistivity_times_mean_free_path_1e-16_ohm_m2": 11.1, "lowest_plasma_frequency_eV": 4.15, "highest_plasma_frequency_eV": 5.99, "resistivity_times_mean_free_path_along_best_axis_1e-16_ohm_m2": 9.75, "resistivity_times_mean_free_path_along_worst_axis_1e-16_ohm_m2": 15.4}, "ground_state": {"method": "r²SCAN", "program": "dft", "energy_above_hull_meV_per_atom": 82, "magnetic_order": "none"}, "notes_on_the_results": {"notes": ["The plasma frequency is 5.99 eV in the ab plane and 4.15 along c, with a root mean square of 5.45. On their own k-mesh, these sums have 0.48 states per eV and atom at the Fermi level.", "The resistivity times λ is 9.75 × 10⁻¹⁶ Ω m² in the ab plane and 15.4 along c, with a harmonic mean of 11.1."]}, "run_times": {"this_property": ["r²SCAN single point with band energies, 2 runs (8 atoms, 392 k-points): 17 s (bands at 66 k-points) and 29 s (bands at 169 k-points) on 4 vCPUs (AMD EPYC).", "r²SCAN single point with band energies, 9 runs (8 atoms, 392 k-points): from 12 s (bands at 438 k-points) to 26 s (bands at 1,248 k-points) on 16 vCPUs, summing to 2.5 min.", "BoltzTraP2, band interpolation and Boltzmann transport, 4 runs (8 atoms, 5 bands): from 8 s (438 irreducible k-points) to 16 s (1,248 irreducible k-points) on 4 vCPUs (AMD EPYC), summing to 43 s.", "BoltzTraP2, band interpolation and Boltzmann transport (8 atoms, 5 bands, 3,266 irreducible k-points): 87 s on 32 vCPUs (AMD EPYC).", "Together these used 93 vCPU-minutes."]}}